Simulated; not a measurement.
{"formula": "CaY2Se4", "space_group": "Cmcm", "property": "spin–orbit splittings at the band edges", "method": {"name": "r²SCAN with spin–orbit coupling", "program": "dft", "known_error": "In our tests on 11 semiconductors with no atom heavier than tellurium, r²SCAN's split-off energies were typically 5% under the measured ones (in Carrier and Wei, arXiv:cond-mat/0403409), while its gaps are usually too narrow, and its spin splittings have had only one test against measurement (Sakano et al., arXiv:1205.3005)."}, "notes": ["The bands, and so the gap, were made self-consistent with spin–orbit coupling, with no atom moved.", "The crystal has an inversion, which with time reversal keeps every level twofold, so no band's spins are split.", "Coordinates of k are in the reciprocal axes of the conventional cell.", "The remaining notes are on the crystal's structure and ground state.", "The gap in r²SCAN+rVV10 is typically 20 to 30% too narrow, by our tests."], "caution": "Some of these results are doubtful; see the notes after them.", "structure": {"cell": {"a": 4.039, "b": 13.341, "c": 13.838}, "sites": [["Ca", "4c", 0, 0.1137, 0.25], ["Y", "8f", 0, 0.3657, 0.0709], ["Se", "4a", 0, 0, 0], ["Se", "4c", 0, 0.4595, 0.25], ["Se", "8f", 0, 0.2743, 0.619]], "relaxed_in": "r²SCAN+rVV10", "starting_structure": "a calculated one from the Alexandria database"}, "values": {"r²SCAN_gap_without_the_coupling_eV": 1.32, "r²SCAN_gap_with_the_coupling_eV": 1.26, "valence_top_at": "Γ", "conduction_bottom_at": "zone-boundary point k = (0, 1, 0)", "valence_spin_splitting_meV": 0, "valence_spin_splitting_coefficient_α_eV_Å": 0, "conduction_spin_splitting_meV": 0, "conduction_spin_splitting_coefficient_α_eV_Å": 0}, "ground_state": {"method": "r²SCAN+rVV10", "program": "dft", "energy_above_hull_meV_per_atom": 16, "magnetic_order": "none"}, "notes_on_the_results": {"notes": ["Without the coupling, the valence edge at Γ has three levels within 246 meV. With it, the second pair of levels there lies 187 meV lower than the first, and the third 458 meV lower. The closest fit to one threefold level has a split-off energy of 320 meV. That doesn't count as a value, since without the coupling another level lies only 297 meV beyond them, and may be among those pairs.", "Without the coupling, the conduction edge isn't a threefold level that lies clear of the other bands, so it gets no split-off energy.", "The remaining notes are on the crystal's structure and ground state.", "The crystal lies 16 meV per atom above another structure of this formula, one built by analogy with a form of CaY₂S₄, in space group Pnma."]}, "run_times": {"this_property": ["r²SCAN single point, 2 runs (14 atoms): 20 s (96 k-points) and 32 s (24 k-points) on 4 vCPUs.", "r²SCAN single point with band energies (14 atoms, 24 k-points, bands at 60 k-points): 14 s on 16 vCPUs (AMD EPYC).", "r²SCAN single point with band energies (14 atoms, 24 k-points, bands at 20 k-points): 17 s on 4 vCPUs (AMD EPYC).", "r²SCAN+SOC single point with band energies (14 atoms, 24 k-points, with a search for the band edges over many further k-points): 23 s on 16 vCPUs (AMD EPYC).", "Together these used 14 vCPU-minutes."]}}